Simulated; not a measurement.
{"formula": "Y2Co2Zn", "space_group": "P4/mbm", "property": "orbital make-up of the electronic states", "method": {"name": "r²SCAN, with Löwdin's projections of the states", "program": "our DFT code", "known_error": "In our tests on 61 crystals, our DFT code and VASP agreed within 0.05 eV on a centre and 1 point on a share nine times in ten, but another choice of orbitals often changes a share by 10 to 60% of itself, and typically moves a centre by 0.1 eV, or by 0.3 for an early metal's d and 0.7 for a metal's p."}, "notes": ["Our DFT code projects the states on free atoms' orbitals, made orthogonal by Löwdin's method, and our own script averages over energy, so counts and shares are approximate.", "A shell's centre is the mean energy of the middle 80% of its filled states, over all its element's atoms, and its marks are the means around their 10% and 90% points. Its count includes its share of the bonds, so a formally empty shell has one too.", "In our tests against measurement (in arXiv:1505.05245 and arXiv:2007.11150), r²SCAN put the d states of Zn and Cd 1.6 to 3.2 eV too high.", "Energies are from the Fermi level, and states are counted down to −12 eV, or −17 for Y 4d and Zn 3d. A shell may have gaps between its marks, so its centre is a mean and needn't be a level. Weight in a distant band can pull a mark far out, and the centre too.", "Densities of states are of both spins, and are converged to about 5%, except beside narrow peaks and in dips. Those at the Fermi level are averaged over about 0.1 eV, so beside a steep edge they take in its tail.", "The rest of the states lies in shells that aren't named, such as most elements' outer s, or in no orbital, as between the atoms. Most metals' empty p shells aren't projected on, so their neighbours' counts and shares take in part of that weight.", "The d shell of Y is wide enough to take in part of the neighbours' states, so its weight in the filled states and at the Fermi level can be too high.", "The remaining notes are on the crystal's structure and ground state.", "r²SCAN puts the magnetic metals Cr, Fe and Co too low in energy beside many of their compounds, so one that has been made can seem unstable, most of all where that element is among its competing phases.", "r²SCAN can give a metal moments that are too large, or that the real one lacks, and can choose the wrong order."], "caution": "The crystal's structure or ground state is in some doubt; see the notes after the results.", "values": {"filled_shells": {"Y 4d": {"electrons_per_atom": 2.3, "centre_eV": -2.07, "lower_mark_eV": -4.3, "upper_mark_eV": -0.5}, "Co 3d": {"electrons_per_atom": 7.9, "centre_eV": -2.06, "lower_mark_eV": -3.4, "upper_mark_eV": -0.7}, "Zn 3d": {"electrons_per_atom": 9.9, "centre_eV": -7.13, "lower_mark_eV": -7.2, "upper_mark_eV": -7.1}}, "states_at_the_fermi_level_per_eV_per_atom": 0.84, "mean_states_per_eV_per_atom_in_ranges_from_the_fermi_level": {"−1.5 to 0 eV": 0.96, "−0.3 to 0 eV": 0.76, "0 to 0.3 eV": 0.84, "0 to 1.5 eV": 0.92}, "shares_at_the_fermi_level_percent": {"Co 3d": 51, "Y 4d": 31, "the rest": 18}, "states_at_the_fermi_level_per_eV_per_atom_of_its_element": {"Y 4d": 0.66, "Co 3d": 1.06, "Zn 3d": 0.011}}, "structure": {"cell": {"a": 6.871, "c": 4.019}, "sites": [["Y", "4g", 0.1809, 0.6809, 0], ["Co", "4h", 0.3858, 0.8858, 0.5], ["Zn", "2b", 0, 0, 0.5]], "relaxed_in": "r²SCAN", "starting_structure": "a calculated one from the Alexandria database"}, "ground_state": {"method": "r²SCAN", "program": "our DFT code", "energy_above_hull_meV_per_atom": 138, "magnetic_order": "antiferromagnetic", "kind_of_order_is_decided_in_this_method": false}, "notes_on_the_results": {"notes": ["Within 1.5 eV of the Fermi level the density of states, per eV and atom and averaged over about 0.1 eV, is highest (1.46) at −1.25 eV. Within 1.5 eV of the Fermi level it is lowest (0.61) at −0.30 eV.", "The remaining notes are on the crystal's structure and ground state.", "Another structure of this formula, one from Alexandria in space group Immm, lies 82 meV per atom below the crystal.", "The magnetic order is undecided, since the lowest states are too close to rank with confidence.", "In its magnetic order, a distortion shifts atoms by up to 0.01 Å, which is averaged out in the structure that is given."]}, "run_times": {"this_property": ["Our DFT code, r²SCAN single point with density of states (40 atoms, 75 k-points, 400-point k-mesh for the density of states, spin-polarised): 7.3 min on 16 vCPUs (Intel Xeon)."]}}